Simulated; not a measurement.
{"formula": "FeCoSn4", "space_group": "I422", "property": "relaxed structure and formation energy", "method": {"name": "r²SCAN", "program": "dft", "known_error": "On magnetic metals in our tests, it missed measured formation enthalpies by 0.08 eV per atom and volumes by 2% on average. Its competing phases and elements may have used one too. Put on one zero, their energies agreed within 0.13 meV per atom in nine of ten, but about one magnetic run in fifty ended in another state."}, "notes": ["A learned potential took the relaxation's first steps, and DFT finished it. No distortion of lower symmetry was looked for, except any that an order of spins or orbitals brings, so the crystal may be unstable against one.", "The values with spin–orbit coupling rest on a further run, with no atom moved and the spins started along c. All the others leave it out.", "The hull is built from a list of measured and predicted phases of these elements, in the same method. Most of those were relaxed by a learned potential and then loosely by DFT, which in a few left the potential's cell as it was.", "In our tests the cohesive energies of 22 transition metals missed by 0.4 eV per atom on average, and a compound carries its elements' errors in proportion.", "The states at the Fermi level are averaged over about 0.1 eV.", "Our list of phases has no other structure of this formula, so none was compared.", "The relaxed crystal is itself among the listed phases, one from the Materials Project.", "r²SCAN puts the magnetic metals Cr, Fe and Co too low in energy beside many of their compounds, so one that has been made can seem unstable, most of all where that element is among its competing phases. In our tests, the formation energies of CoSb, Co₂P, Zr₂Co, HfCo₂, FeGe, FeSi and Cr₃Si lay about 0.1 to 0.2 eV per atom above measured ones, but those of Pt's alloys with Cr or Fe (CrPt₃, FePt, FePt₃ and Fe₃Pt) lay about as far below. r²SCAN puts grey tin, the reference for Sn, about 0.1 eV per atom too far below white tin, the metal (against the real difference in Mehl et al., arXiv:2010.07168). So a metal's formation energy can be about 0.1 eV too high for each Sn atom, as our fit to measured intermetallics also finds, with a wide scatter. That changes its energy above the hull only where elemental Sn is a competing phase.", "r²SCAN can give a metal moments that are too large, or that the real one lacks, and can choose the wrong order."], "caution": "Some of these results are doubtful; see the notes after them.", "values": {"formation_energy_eV_per_atom": 0.14, "energy_above_hull_meV_per_atom": 213, "cohesive_energy_eV_per_atom": 3.6, "band_gap_eV": 0.0, "states_at_fermi_level_per_eV_per_atom": 0.43, "unenhanced_sommerfeld_coefficient_mJ_per_K2_per_mol_of_atoms": 1.02, "density_g_per_cm3": 8.58, "volume_Å3_per_atom": 19.03, "magnetic_order": "antiferromagnetic", "kind_of_order_is_decided_in_this_method": true, "net_moment_μB_per_formula_unit": 0.0, "formation_energy_with_spin_orbit_eV_per_atom": 0.144, "band_gap_with_spin_orbit_eV": 0.0, "states_at_fermi_level_with_spin_orbit_per_eV_per_atom": 0.43, "dimensions_of_bonding": 3, "is_polar": false, "nearest_neighbours_Å": {"Fe–Co": 2.66, "Fe–Sn": 2.79}, "neighbours": {"Fe": "2 Co at 2.66 Å and 8 Sn at 2.79 Å", "Co": "2 Fe at 2.66 Å and 8 Sn at 2.79 Å", "Sn": "2 Fe at 2.79 Å, 2 Co at 2.79 Å and 11 Sn at 3.01 to 3.47 Å"}, "lowest_mixture_of_other_formulas": [{"formula": "Sn", "share_of_atoms": 0.667}, {"formula": "FeCo", "space_group": "Pm-3m", "share_of_atoms": 0.333, "formation_energy_eV_per_atom": -0.219, "structure_is_from": "the Materials Project"}], "energy_above_that_mixture_meV_per_atom": 213}, "structure": {"cell": {"a": 6.556, "c": 5.312}, "sites": [["Fe", "2a", 0, 0, 0], ["Co", "2b", 0, 0, 0.5], ["Sn", "8j", 0.3375, 0.8375, 0.25]], "relaxed_in": "r²SCAN", "before_relaxation": {"source": "a calculated one from the Materials Project", "space_group": "I422", "cell": {"a": 6.373, "c": 5.469}, "sites": [["Fe", "2a", 0, 0, 0], ["Co", "2b", 0, 0, 0.5], ["Sn", "8j", 0.3342, 0.8342, 0.25]]}}, "notes_on_the_results": {"notes": ["The formation energy is relative to ferromagnetic bcc Fe, ferromagnetic fcc Co (lower in r²SCAN than its usual form) and grey Sn.", "In its magnetic order, a distortion shifts atoms by up to 0.02 Å, which is averaged out in the structure that is given."]}, "run_times": {"relaxation_and_ground_state": ["The learned potential PET-OMat, first guess at the structure, which DFT may not use (6 atoms): 9 s on 4 vCPUs (Intel Xeon).", "r²SCAN single point, 7 runs: from 9 s (6 atoms, 5×5×5 k-mesh, spin-polarised) to 35 s (6 atoms, 768 k-points, spin-polarised) on 4 vCPUs, summing to 2.3 min.", "r²SCAN single point, 6 runs (spin-polarised): from 19 s (12 atoms, 180 k-points, light settings) to 48 s (24 atoms, 192 k-points) on 16 vCPUs (AMD EPYC), summing to 3.1 min.", "r²SCAN relaxation, 6 runs (spin-polarised): from 9 s (6 atoms, 7×7×7 k-mesh, 5 steps) to 86 s (12 atoms, 384 k-points, 5 steps) on 16 vCPUs (AMD EPYC), summing to 4.4 min.", "r²SCAN single point, 3 runs (spin-polarised, light settings): from 31 s (6 atoms, 360 k-points) to 6.3 min (12 atoms, 180 k-points) on 4 vCPUs (AMD EPYC), summing to 11 min.", "r²SCAN single point, 2 runs (24 atoms, 90 k-points, spin-polarised, light settings): 1.9 to 8.8 min each on 16 vCPUs (AMD EPYC).", "r²SCAN single point with band energies (24 atoms, 192 k-points, bands at 112 k-points, spin-polarised): 2.4 min on 16 vCPUs (AMD EPYC).", "r²SCAN single point with density of states (24 atoms, 60 k-points, 480-point k-mesh for the density of states, spin-polarised): 97 s on 16 vCPUs (AMD EPYC).", "r²SCAN+SOC single point with density of states (24 atoms, 60 k-points, 480-point k-mesh for the density of states): 27 min on 16 vCPUs (AMD EPYC).", "Together these used 14 vCPU-hours."]}}